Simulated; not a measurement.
{"title": "A matched pair for the selective deposition of HfO₂: HfCp(NMe₂)₃, with benzaldehyde as the inhibitor, on Ru(0001) and on HfO₂", "precursor": "HfCp(NMe₂)₃ [(cyclopentadienyl)tris(dimethylamido)hafnium]", "inhibitor": "benzaldehyde", "co-reactant": "H₂O [water]", "series": ["Selective deposition: HfCp(NMe₂)₃ [(cyclopentadienyl)tris(dimethylamido)hafnium], after each inhibitor, on two surfaces. The first is bare Ru(0001), and the second is amorphous HfO₂ with 6.7 OH per nm²"], "method": "Plane-wave PAW DFT, on periodic slabs. Learned potentials quenched any glass and proposed the poses and paths, and r²SCAN+rVV10 refined the lowest, so it gives the structures, bond lengths and charges. The other functionals' energies are single points on those structures, with hybrids only where the slab has a gap. A lower pose or path may exist, and only a few sorts of first reaction were searched. On a layer those were up to three sorts at what is left of the surface, and one attack on the inhibitor.", "known_errors": "Such calculations failed our test of whether they predict a measured selectivity. A kinetic rule, which we fixed beforehand, turned their energies into a call of growth on one surface, on the other, or with no selectivity. It was right for 22 of 50 published cases (44%), where always saying “no selectivity” is right for 25. Of the 25 selective cases it got 6 and had 3 backwards, and it called 9 of the other 25 selective. Where all the functionals agreed it was right for 19 of 38. On 24 further cases it got 11, as does that same guess. This tests the slabs, the energies and that rule together, and says nothing of any one energy's accuracy. The simpler comparisons of rates that are given here weren't tested themselves, and neither they nor the methods' agreement should be read as a forecast of whether or where a film grows. Each surface is one small, ideal patch, which is taken to stay as it is. A rate is that of the most reactive site that was found, however scarce, so a face with few such sites can seem as reactive as one with many. Steps, grain boundaries, dirt, later reactions, the precursor's decomposition in the gas and the growth of nuclei are left out, so a ratio of first steps' rates isn't a film's selectivity. This method's transition states missed our check against measurements: r²SCAN+rVV10 put 18 of 19, mostly of small molecules on silicon and metals, lower against the gas than experiments do, and was off by 0.38 eV on average (76% of their mean size, or 3.7 decades in a rate at 250 °C), and rev-vdW-DF2 by 0.30 eV (59%). A second check judged r²SCAN+rVV10's mean errors by pass marks that we fixed beforehand. Its measurements are mostly of small molecules, and its desorptions mostly of weakly bound ones, near 200 K. The 55 free-energy barriers to desorption from metals were 22% off, mostly too high, which passes, but is no better than guessing one value for all (rev-vdW-DF2 was 30% off, mostly too low, and misses). Without Au and Ag r²SCAN+rVV10's error is 32%, which would miss. The 31 on bare oxides and graphite were 18% off, which passes (rev-vdW-DF2 was 29% off, and misses). The 20 prefactors of desorption were 1.5 decades off, mostly too high, which only just passes, but is no better than guessing one value for all. The 16 free-energy barriers to a first reaction on metals were 26% off, mostly too low, which misses (rev-vdW-DF2 was 26% off, mostly too low, and misses). The 14 free-energy barriers to a layer's decomposition on metals were 51% off, mostly too high, which misses, and is no better than guessing one value for all (rev-vdW-DF2 was 50% off, and misses). The worst was four times too high, in a perfect layer that left its fragments no free site, and 3 more layers gave no value. The 10 chances that a precursor reacts at a collision were 4.2 decades off, too high in 8, which misses, and is no better than guessing one value for all (rev-vdW-DF2 was 4.0 decades off, too high in 8, and misses). About half of those references are our estimates from the dose that saturates a face, whereas the calculation is for its best site. The 12 chances that H₂ or CH₄ reacts at a collision with a metal were 1.6 decades off, too high in 12, which passes (rev-vdW-DF2 was 1.0 decades off, too high in 10, and passes). The 43 full layers' densities were 27% off, which misses. On metals the outcome was right for 42 of 43 molecules that react on heating, and 18 of 27 that leave whole, which misses. Another 5 of its slowest cases hadn't ended. No rate was checked for a precursor of Mo, Ru or Hf, on a native oxide, or for any precursor on a layer.", "definitions": "Energies are electronic ones, in eV, with no zero-point term. A binding energy, a top and a reaction energy count from the surface and the molecule apart, and are negative where they lie lower. A reaction's top is its highest saddle, or what stands in for one, and its products may lie higher still. Its barrier is that top above the whole molecule's bound state, as it's given. No barrier was searched between that state and the gas or a path's start, so the desorption barrier is taken as the binding's size. A reaction's values are those of the site where its path was followed, and its product may lie lower at another. A table of the fastest reaction's rates takes each method's own fastest at each temperature. But on a layer each reaction's way in from the gas was followed too, and gives the top where it's the harder step. A layer's loss counts from the intact layer, with any co-reactant apart. It's that of one of the better-held molecules, so a weaker one may go sooner, and the last ones later. A method that has no value for it is given r²SCAN+rVV10's in the fates. Those and the uptakes are a freshly dosed layer's, before any co-reactant. A star marks what is bound to the surface, and ·H a molecule or ligand that has taken up a hydrogen.", "rates": {"about": "Rates are by transition-state theory, from each named method's energies on r²SCAN+rVV10's structures, with a value for each temperature. The spread is the range of the methods' logarithms. rev-vdW-DF2 and optB88-vdW are close kin, so their agreement shows little. Gases are ideal, with their translation, rigid rotation, symmetry number and spin. Calculated vibrations are r²SCAN+rVV10's harmonic ones, of the whole molecule and of the surface's light atoms that it engages. A small imaginary one counts as real, and any under 50 cm⁻¹ is raised to that. Estimated vibrations come from a rule of ours, which turns a gas's rigid motions into soft vibrations and is fitted to calculated ones, so their prefactors are only typical ones. On 919 calculated states, most of them outside that fit, it misses the free energy's thermal part by 12% on average (about 13-fold in a rate at 280 °C), and by far more with bulky ligands, so it's shifted to match a like calculated state where there is one. For a bulky precursor that is bonded or reacting on an insulator's layer, that shift instead comes from fits of ours to how tightly its structure is held, made on about 4,000 calculated states. With each face left out in turn, they miss those states' thermal part by 5% on average (about threefold in a rate at 250 °C). They're less sure in the most crowded states, and at a top that is no saddle. On a conductor's layer the same fits are used, and are less sure, since they were made on insulators. They're corrected there by half of their mean miss on the clean face, for that precursor or else for others. Every site is taken to cover 0.2 nm², to match the calculated one, to ignore its neighbours and to trap each molecule that strikes it while it's empty. Desorption follows from that by detailed balance. “At once” marks a constant over kT/h, about 10¹³ s⁻¹, where this theory fails and no spread is given. A reaction's rate is how fast an unreacted site is converted for good, if that were its only reaction. A product can fall back until its by-product leaves, or until a further step uses it up, which is assumed to take a second. Only the time that a site spends unreacted is counted, so a rate can exceed that step's. A layer's group that leaves as a molecule counts as lost only once it's in the gas. An H atom that splits off an arriving molecule on a metal is assumed not to return. The rate includes the wait for a molecule, so it can't exceed the collisions, and methods that all reach that limit may still differ on the barrier. Tunnelling, other conformers and a weakly bound molecule's free gliding are left out, so the spread isn't the whole error. These are single steps on an ideal face, and not rates of growth.", "celsius": [150, 250, 350], "pressures_Pa": {"precursor": 10, "inhibitor": 100, "co-reactant": 100}}, "surfaces": {"Ru(0001)": {"is": "bare Ru(0001)", "work_function_eV": {"r²SCAN+rVV10": 5.15}}, "HfO₂": {"is": "amorphous HfO₂ with 6.7 OH per nm²", "note": "This is one patch of 1.2 nm² of one glass, whose sites differ from each other and from other patches'.", "slab's_band_edges_from_the_vacuum_eV": {"r²SCAN+rVV10": {"highest_filled": -5.69, "lowest_empty": -1.4}, "HSE06-D3(BJ)": {"highest_filled": -6.39, "lowest_empty": -1.07}}}}, "precursor_on_the_clean_surfaces": {"HfO₂": {"cell": "1.19 nm², 105 atoms before the gas, 1×1 k-points and 540 eV", "doubts": ["Some of these results are doubtful; see the notes after them."], "whole_molecule": {"held_by": "1 bond between its Hf and the face's O, 1 bond between its N and the face's Hf and 1 hydrogen bond between its N and the face's H", "shortest_distances_Å": {"its Hf to the face's O": 2.12, "its N to the face's Hf": 2.43, "its N to the face's H": 1.7}, "its_most_stretched_bond": "Hf–N, by 14%", "bader_charge_of_the_bound_molecule_e": 0.07, "binding_energy_eV": {"r²SCAN+rVV10": -1.75, "rev-vdW-DF2": -1.42, "optB88-vdW": -1.76, "HSE06-D3(BJ)": -1.78, "ωB97M-V": -1.88, "spread": "0.46 eV (26%)"}, "vibrations": "calculated"}, "fastest_reaction_by_r²SCAN+rVV10_at_250_C": {"equation": "O–H* + HfCp(NMe₂)₃ → O–Hf(C₅H₅)(NMe₂)₂* + HNMe₂", "doubts": ["Some of these results are doubtful; see the notes after them."], "sort": "exchange of its NMe₂ with the face's O–H", "lengths_at_its_top_Å": {"O–H, parting": 1.12, "H–N, forming": 1.45, "Hf–O, forming": 2.11}, "reaction_energy_with_the_by_product_in_the_gas_eV": {"r²SCAN+rVV10": -1.68, "rev-vdW-DF2": -1.4, "optB88-vdW": -1.63, "HSE06-D3(BJ)": -1.87, "ωB97M-V": -1.83, "spread": "0.47 eV (28%)"}, "the_same_with_the_product_settled_to_a_lower_form_which_the_rates_do_not_use_eV": {"r²SCAN+rVV10": -1.89, "rev-vdW-DF2": -1.62, "optB88-vdW": -1.85, "HSE06-D3(BJ)": -2.09, "ωB97M-V": -2.02, "spread": "0.47 eV (25%)"}, "desorption_barrier_of_the_by_product_eV": {"r²SCAN+rVV10": 0.79, "rev-vdW-DF2": 0.63, "optB88-vdW": 0.79, "HSE06-D3(BJ)": 0.6, "ωB97M-V": 0.87, "spread": "0.27 eV (34%)"}, "vibrations": "calculated", "log10_prefactor_per_second_at_250_C": 12.5, "notes_on_the_results": {"doubts": ["Another proposed path, which might be lower, came to nothing in DFT."]}}, "other_reactions": [{"equation": "HfCp(NMe₂)₃ → Hf(C₅H₅)(NMe₂)₂* + NMe₂*", "doubts": ["Some of these results are doubtful; see the notes after them."], "notes_on_the_results": {"doubts": ["No barrier was found.", "At 250 °C its product mostly falls back.", "Its path starts from a shallow minimum 1.08 eV above the bound molecule in r²SCAN+rVV10, so a molecule that has settled needs at least that much.", "On its path the molecule comes near its periodic image, so the values include that contact.", "Its reaction energy is that of a lower form of the product, to which no way was calculated."]}}, {"equation": "O–H* + HfCp(NMe₂)₃ → O–Hf(NMe₂)₃* + CpH", "doubts": ["Some of these results are doubtful; see the notes after them."], "r²SCAN+rVV10": {"reaction_energy_with_the_by_product_in_the_gas_eV": -0.36, "the_same_with_the_product_settled_to_a_lower_form_which_the_rates_do_not_use_eV": -1.19}, "notes_on_the_results": {"doubts": ["On its path the molecule comes near its periodic image, so the values include that contact."]}}], "notes_on_the_results": {"doubts": ["The face has rearranged under the bound molecule, in that 1 of its Hf–O bonds parted. The binding includes that, and no barrier to it was searched for."]}}}, "inhibitor_on_the_clean_surfaces": {"Ru(0001)": {"cell": "1.01 nm², 64 atoms before the gas, 3×3 k-points and 540 eV", "whole_molecule": {"held_by": "7 bonds between its C and the face's Ru and 1 bond between its O and the face's Ru", "shortest_distances_Å": {"its C to the face's Ru": 2.13, "its O to the face's Ru": 2.17}, "its_most_stretched_bond": "O–C, by 12%", "bader_charge_of_the_bound_molecule_e": -0.91, "binding_energy_eV": {"r²SCAN+rVV10": -3.85, "rev-vdW-DF2": -3.34, "optB88-vdW": -3.06, "spread": "0.79 eV (21%)"}, "vibrations": "calculated", "desorption": {"log10_prefactor_per_second_at_250_C": 19.7, "log10_rate_constant_per_second": {"r²SCAN+rVV10": [-26.2, -17.4, -11.5], "rev-vdW-DF2": [-20.2, -12.6, -7.4], "optB88-vdW": [-16.9, -9.9, -5.1], "spread": [9.3, 7.5, 6.4]}}}, "fastest_reaction_by_r²SCAN+rVV10_at_250_C": {"equation": "benzaldehyde → C₇H₅O* + H*, by C–H scission", "doubts": ["Some of these results are doubtful; see the notes after them."], "sort": "scission of one of its C–H bonds", "lengths_at_its_top_Å": {"C–H, parting": 1.54}, "bader_charge_of_the_gas's_atoms_at_its_end_e": -1.18, "barrier_eV": {"r²SCAN+rVV10": 0.44, "rev-vdW-DF2": 0.46, "optB88-vdW": 0.54, "spread": "0.10 eV (23%)"}, "top_eV": {"r²SCAN+rVV10": -3.41, "rev-vdW-DF2": -2.88, "optB88-vdW": -2.53, "spread": "0.88 eV (26%)"}, "reaction_energy_eV": {"r²SCAN+rVV10": -3.93, "rev-vdW-DF2": -3.39, "optB88-vdW": -3.03, "spread": "0.90 eV (23%)"}, "vibrations": "calculated", "log10_prefactor_per_second_at_250_C": 13.1, "notes_on_the_results": {"doubts": ["By r²SCAN+rVV10 at 250 °C its H could return within a second, so its rate holds only if that H is carried off."]}}, "log10_rate_of_the_fastest_reaction_per_site_per_second": {"r²SCAN+rVV10": [5.4, 5.3, 5.3], "rev-vdW-DF2": [5.4, 5.3, 5.3], "optB88-vdW": [5.4, 5.3, 5.3], "spread": [0.0, 0.0, 0.0]}}, "HfO₂": {"cell": "1.19 nm², 105 atoms before the gas, 1×1 k-points and 540 eV", "whole_molecule": {"held_by": "1 bond between its O and the face's Hf", "shortest_distances_Å": {"its O to the face's Hf": 2.36}, "bader_charge_of_the_bound_molecule_e": 0.02, "binding_energy_eV": {"r²SCAN+rVV10": -1.41, "rev-vdW-DF2": -1.15, "optB88-vdW": -1.4, "HSE06-D3(BJ)": -1.47, "ωB97M-V": -1.48, "spread": "0.33 eV (23%)"}, "vibrations": "calculated", "desorption": {"log10_prefactor_per_second_at_250_C": 18.0, "log10_rate_constant_per_second": {"r²SCAN+rVV10": [2.8, 5.7, 7.6], "rev-vdW-DF2": [5.8, 8.2, 9.7], "optB88-vdW": [2.8, 5.7, 7.7], "HSE06-D3(BJ)": [2.1, 5.1, 7.2], "ωB97M-V": [1.9, 5.0, 7.1], "spread": [3.9, 3.2, 2.6]}}}, "fastest_reaction_by_r²SCAN+rVV10_at_250_C": {"equation": "benzaldehyde → benzaldehyde*, bound by its C and its O", "doubts": ["Some of these results are doubtful; see the notes after them."], "sort": "addition of its C=O across an anion and a cation of the face's", "lengths_at_its_top_Å": {"C–O, forming": 1.81, "O–Hf, forming": 2.16}, "bader_charge_of_the_gas's_atoms_at_its_end_e": -0.17, "barrier_eV": {"r²SCAN+rVV10": 0.58, "rev-vdW-DF2": 0.55, "optB88-vdW": 0.61, "HSE06-D3(BJ)": 0.59, "ωB97M-V": 0.66, "spread": "0.11 eV (19%)"}, "top_eV": {"r²SCAN+rVV10": -0.83, "rev-vdW-DF2": -0.6, "optB88-vdW": -0.8, "HSE06-D3(BJ)": -0.87, "ωB97M-V": -0.82, "spread": "0.27 eV (33%)"}, "reaction_energy_eV": {"r²SCAN+rVV10": -0.89, "rev-vdW-DF2": -0.63, "optB88-vdW": -0.8, "HSE06-D3(BJ)": -1.02, "ωB97M-V": -0.96, "spread": "0.39 eV (44%)"}, "vibrations": "calculated", "log10_prefactor_per_second_at_250_C": 12.3, "notes_on_the_results": {"doubts": ["By r²SCAN+rVV10 at 250 °C its product mostly falls back, so its rate rests on the assumed further step, and would be higher if that is quicker."]}}, "log10_rate_of_the_fastest_reaction_per_site_per_second": {"r²SCAN+rVV10": [-6.9, -6.3, -7.3], "rev-vdW-DF2": [-7.5, -8.6, -9.4], "optB88-vdW": [-7.9, -7.1, -8.0], "HSE06-D3(BJ)": [-6.0, -5.3, -6.3], "ωB97M-V": [-6.9, -5.9, -6.8], "spread": [1.9, 3.3, 3.1]}, "other_reactions": [{"equation": "O–H* + benzaldehyde → O–(benzaldehyde·H)*", "r²SCAN+rVV10": {"top_eV": -0.36, "reaction_energy_eV": -0.83}, "notes_on_the_results": {"doubts": ["At 250 °C its product mostly falls back."]}}]}}, "inhibitor_layers": {"Ru(0001)": {"form": "a layer of C₇H₅O from benzaldehyde, held by C–Ru and O–Ru bonds (benzaldehyde → C₇H₅O* + ½ H₂)", "molecules_in_the_cell": 4, "molecules_per_nm2": 2.5, "height_Å": 3.6, "bonds_to_the_face": {"O–Ru": {"for_each_molecule": 1.2, "mean_Å": 2.16}, "C–Ru": {"for_each_molecule": 7.2, "mean_Å": 2.27}}, "share_of_the_face_hidden_from_above": 0.9, "widest_opening_from_above_Å": 1.6, "widest_opening_with_one_missing_Å": 3.3, "energy_of_adding_the_first_eV": {"r²SCAN+rVV10": -3.29, "rev-vdW-DF2": -2.87, "optB88-vdW": -2.58, "spread": "0.71 eV (22%)"}, "loss_by_H₂O": {"equation": "C₇H₅O* + H₂O → benzaldehyde + OH* (one of its paths)", "doubts": ["Some of these results are doubtful; see the notes after them."], "note": "In r²SCAN+rVV10 its top is crossed far faster than this, and the rate is set by the escape of what leaves.", "reaction_energy_with_the_by_product_adsorbed_eV": {"r²SCAN+rVV10": -1.08, "rev-vdW-DF2": -0.95, "optB88-vdW": -1.04, "spread": "0.13 eV (12%)"}, "reaction_energy_with_the_by_product_in_the_gas_eV": {"r²SCAN+rVV10": 2.61, "rev-vdW-DF2": 2.3, "optB88-vdW": 1.96, "spread": "0.65 eV (25%)"}, "vibrations": "calculated", "log10_rate_per_molecule_per_second": {"r²SCAN+rVV10": [-23.6, -17.1, -13.0], "rev-vdW-DF2": [-19.4, -14.0, -10.4], "optB88-vdW": [-15.5, -10.7, -7.7], "spread": [8.1, 6.4, 5.3]}, "notes_on_the_results": {"doubts": ["This is of H₂O's binding. The face has rearranged under the bound molecule, in that 1 of its Ru–O bonds parted. The binding includes that, and no barrier to it was searched for.", "The layer is crowded, in that its weakest molecule gains 1.9 eV less than a lone one in r²SCAN+rVV10. Any one molecule's loss can relieve that, so a fast loss may only thin the layer."]}}}, "HfO₂": {"form": "a layer of whole benzaldehyde molecules (benzaldehyde → benzaldehyde*)", "doubts": ["Some of these results are doubtful; see the notes after them."], "molecules_in_the_cell": 1, "molecules_per_nm2": 0.8, "height_Å": 2.5, "bonds_to_the_face": {"O–Hf": {"for_each_molecule": 1.0, "mean_Å": 2.36}}, "share_of_the_face_hidden_from_above": 0.32, "widest_opening_from_above_Å": 7.8, "face's_protons_left_in_the_cell": {"O–H": 8}, "energy_of_adding_the_first_eV": {"r²SCAN+rVV10": -1.38, "rev-vdW-DF2": -1.12, "optB88-vdW": -1.38, "HSE06-D3(BJ)": -1.44, "ωB97M-V": -1.45, "spread": "0.33 eV (24%)"}, "notes_on_the_results": {"doubts": ["By r²SCAN+rVV10 this form wouldn't be taken up in 100 s at 100 Pa and then stay for a second, between 100 and 300 °C, so the layer may not form.", "The layer that we call full hides 32% of the face, not counting the face's own groups, and has an opening 7.8 Å wide. One more molecule can be added, and only our criterion on its energy stops the layer there."]}}}, "precursor_on_a_full_layer": {"Ru(0001)": {"cell": "1.57 nm², with 152 atoms in the slab and its layer, 2×2 k-points and a cutoff of 540 eV", "whole_molecule": {"held_by": "no bond or hydrogen bond, going by distances", "shortest_distances_Å": {"its H to an inhibitor's O": 2.32}, "height_of_its_Hf_above_the_undisturbed_layer's_highest_heavy_atom_Å": 0.7, "bader_charge_of_the_bound_molecule_e": 0.02, "binding_energy_eV": {"r²SCAN+rVV10": -1.02, "rev-vdW-DF2": -0.85, "optB88-vdW": -1.18, "spread": "0.33 eV (32%)"}, "vibrations": "estimated", "desorption": {"log10_prefactor_per_second_at_250_C": 19.1, "log10_rate_constant_per_second": {"r²SCAN+rVV10": [8.3, 10.4, 11.8], "rev-vdW-DF2": [10.3, 12.0, "at once"], "optB88-vdW": [6.4, 8.9, 10.5], "spread": [3.9, 3.1, null]}}}, "fastest_reaction_by_r²SCAN+rVV10_at_250_C": {"equation": "HfCp(NMe₂)₃ → C₁₁H₂₂HfN₃* + H*, by C–H scission", "doubts": ["Some of these results are doubtful; see the notes after them."], "sort": "scission of one of its C–H bonds", "lengths_at_its_top_Å": {"C–H, parting": 1.75}, "barrier_eV": {"r²SCAN+rVV10": 1.31, "rev-vdW-DF2": 1.28, "optB88-vdW": 1.35, "spread": "0.07 eV (5%)"}, "top_eV": {"r²SCAN+rVV10": 0.29, "rev-vdW-DF2": 0.42, "optB88-vdW": 0.17, "spread": "0.25 eV (86%)"}, "vibrations": "estimated", "log10_prefactor_per_second_at_250_C": 11.8, "notes_on_the_results": {"doubts": ["By r²SCAN+rVV10 at 250 °C its H could return within a second, so its rate holds only if that H is carried off.", "Its product has a HfC₁₁H₂₂N₃ with no bond to the face or the layer. Whether that would stay wasn't calculated."]}}, "log10_rate_of_the_fastest_reaction_per_site_per_second": {"r²SCAN+rVV10": [-5.7, -5.3, -5.0], "rev-vdW-DF2": [-7.3, -6.6, -6.1], "optB88-vdW": [-4.3, -4.2, -4.0], "spread": [3.0, 2.4, 2.1]}, "other_reactions": [{"equation": "HfCp(NMe₂)₃ → Hf(C₅H₅)(NMe₂)₂* + NMe₂*", "doubts": ["Some of these results are doubtful; see the notes after them."], "notes_on_the_results": {"doubts": ["It rises to its products, with no saddle.", "At 250 °C its product mostly falls back.", "The search moved inhibitors by up to 5.3 Å across the face, and the energies include that. No barrier to those moves was calculated, so the layer may block more than this shows."]}}]}, "HfO₂": "It wasn't calculated, since this layer isn't shown to stay at any of these temperatures, by any of the methods."}, "precursor_on_a_layer_with_one_molecule_missing": {"Ru(0001)": {"cell": "1.57 nm², with 139 atoms in the slab and its layer, 2×2 k-points and a cutoff of 540 eV", "whole_molecule": {"held_by": "no bond or hydrogen bond, going by distances", "shortest_distances_Å": {"its H to an inhibitor's O": 2.21}, "height_of_its_Hf_above_the_undisturbed_layer's_highest_heavy_atom_Å": 3.2, "bader_charge_of_the_bound_molecule_e": 0.0, "binding_energy_eV": {"r²SCAN+rVV10": -1.2, "rev-vdW-DF2": -0.98, "optB88-vdW": -1.28, "spread": "0.30 eV (25%)"}, "vibrations": "estimated", "desorption": {"log10_prefactor_per_second_at_250_C": 19.1, "log10_rate_constant_per_second": {"r²SCAN+rVV10": [6.1, 8.6, 10.3], "rev-vdW-DF2": [8.7, 10.7, 12.1], "optB88-vdW": [5.2, 7.9, 9.7], "spread": [3.5, 2.8, 2.4]}}}, "fastest_reaction_by_r²SCAN+rVV10_at_250_C": {"equation": "HfCp(NMe₂)₃ → C₁₁H₂₂HfN₃* + H*, by C–H scission", "doubts": ["Some of these results are doubtful; see the notes after them."], "sort": "scission of one of its C–H bonds", "lengths_at_its_top_Å": {"C–H, parting": 1.8}, "barrier_eV": {"r²SCAN+rVV10": 0.69, "rev-vdW-DF2": 0.73, "optB88-vdW": 0.85, "spread": "0.16 eV (23%)"}, "top_eV": {"r²SCAN+rVV10": -0.51, "rev-vdW-DF2": -0.25, "optB88-vdW": -0.42, "spread": "0.26 eV (51%)"}, "reaction_energy_eV": {"r²SCAN+rVV10": -1.06, "rev-vdW-DF2": -0.7, "optB88-vdW": -0.81, "spread": "0.36 eV (34%)"}, "vibrations": "estimated", "log10_prefactor_per_second_at_250_C": 12.0, "notes_on_the_results": {"doubts": ["By r²SCAN+rVV10 at 250 °C its H could return within a second, so its rate holds only if that H is carried off.", "Its saddle wasn't followed down to the reactants and the products."]}}, "log10_rate_of_the_fastest_reaction_per_site_per_second": {"r²SCAN+rVV10": [3.8, 2.6, 1.7], "rev-vdW-DF2": [1.0, 0.1, -0.4], "optB88-vdW": [2.9, 1.8, 1.0], "spread": [2.8, 2.5, 2.1]}, "other_reactions": [{"equation": "HfCp(NMe₂)₃ → Hf(C₅H₅)(NMe₂)₂* + NMe₂*", "r²SCAN+rVV10": {"top_eV": 0.75, "reaction_energy_eV": 0.21}, "notes_on_the_results": {"doubts": ["At 250 °C its product mostly falls back."]}}, {"equation": "[C₇H₅O]* + HfCp(NMe₂)₃ → NMe₂* + [C₇H₅O]Hf(C₅H₅)(NMe₂)₂*, where the inhibitor's group is in square brackets", "doubts": ["Some of these results are doubtful; see the notes after them."], "r²SCAN+rVV10": {"reaction_energy_eV": -1.42}, "notes_on_the_results": {"doubts": ["Its saddle wasn't followed down to the reactants and the products."]}}]}, "HfO₂": "It wasn't calculated, since this layer isn't shown to stay at any of these temperatures, by any of the methods."}, "comparison": {"about": "These are calculated steps on ideal slabs, and no forecast of whether or where a film grows, even where the methods agree. A rule that we built on such steps called 22 of 50 published cases of selective deposition rightly (44%), where always saying “no selectivity” gets 25. What follows comes from the same states as the rates above. The precursor's uptake is how often an empty site gains it for at least a second. Where the bound molecule stays that long, every collision is assumed to count, less any that a calculated saddle before that state turns back. Otherwise it's the collisions times the chance of its likeliest reaction that leaves its central atom there. It has a range where a product can fall back or carry that atom off, or where the whole molecule, if it ignored its neighbours, would fill most sites but leaves within a second, as the further step that uses that state up takes a second or no time. Where r²SCAN+rVV10 has a by-product leave within that second, its calculated exit is the further step, and gives no range. By our own criterion the inhibitor stays where a lone molecule takes the layer's form within 100 s at 100 Pa, and then can't return to the gas within a second. A form that loses an H to a metal, or an acidic one to a bare metallic nitride's N or a metal's adsorbed O (whose hop to the metal is assumed), stays instead unless it's over 0.2 eV uphill in free energy, with that H adsorbed or gone as H₂ at 0.1 Pa, and always where we lack the H's energy. The layer is then taken to be complete, unless heat removes one of its molecules, or takes one over the top of a scission on a metal (other than a β hydrogen's), within a second, which may only thin it, and the precursor then has no rate. Nor has it where a form that wouldn't last crosses such a top, or loses one of two fragments other than H, sooner than it returns to the gas. Otherwise, where no form stays the surface is taken to be clean, though a few molecules may still break there, and where only another form does, whose layer wasn't calculated, the precursor has no rate. A layer is full by our own cut-off on what a further molecule gains, and a missing molecule's site is as it was before the inhibitor came. Further bonds, cross-links and reactions of a molecule's leftover ligands are left out, and only a few sorts of loss were searched. A form that has given off a by-product is assumed not to return, though on a hydroxylated oxide it might, by taking a neighbouring OH's proton.", "the_inhibitor's_fate": {"Ru(0001)": {"note": "These leave out its decomposition, which has no calculated rate.", "r²SCAN+rVV10": ["stays unless it decomposes", "stays unless it decomposes", "stays unless it decomposes"], "rev-vdW-DF2": ["stays unless it decomposes", "stays unless it decomposes", "stays unless it decomposes"], "optB88-vdW": ["stays unless it decomposes", "stays unless it decomposes", "stays unless it decomposes"]}, "HfO₂": {"r²SCAN+rVV10": ["doesn't stay", "doesn't stay", "doesn't stay"], "rev-vdW-DF2": ["doesn't stay", "doesn't stay", "doesn't stay"], "optB88-vdW": ["doesn't stay", "doesn't stay", "doesn't stay"], "HSE06-D3(BJ)": ["doesn't stay", "doesn't stay", "doesn't stay"], "ωB97M-V": ["doesn't stay", "doesn't stay", "doesn't stay"]}}, "log10_of_the_precursor's_uptake_on_Ru(0001)_over_that_on_HfO₂": {"without the inhibitor": {"r²SCAN+rVV10": [0.0, 0.0, 0.0], "rev-vdW-DF2": [0.0, 0.0, 0.3], "optB88-vdW": [0.0, 0.0, 0.0], "spread": [0.0, 0.0, 0.3]}}, "at_250_C": {"the inhibitor": "By r²SCAN+rVV10, on Ru(0001) the inhibitor stays unless it decomposes, and on HfO₂ it doesn't stay. On Ru(0001) no rate is given for the layer's loss by heat.", "without the inhibitor": "By r²SCAN+rVV10, on Ru(0001) the precursor binds by 3.5 eV and stays, and is assumed to be taken up at every collision, which is an upper limit, as any barrier on its way in is left out. On HfO₂ the precursor is taken up by reacting (O–H* + HfCp(NMe₂)₃ → O–Hf(C₅H₅)(NMe₂)₂* + HNMe₂), at about 10^4 s⁻¹. Its calculated uptake is within tenfold on the two by all 3 methods. It's over 1 s⁻¹ on both by all 3 methods."}}, "run_times": {"about": "Measured hours of all the calculations that this pair draws on, most of which other records share. A card is a GPU.", "programs": ["dft", "dft", "PET-MAD-S 1.6.0", "dft-python", "simple-dftd3 1.7"], "r²SCAN+rVV10": {"core_hours": 2307.89, "card_hours": 0.13}, "rev-vdW-DF2": {"core_hours": 196.33}, "optB88-vdW": {"core_hours": 211.61}, "HSE06-D3(BJ)": {"core_hours": 3.02, "card_hours": 0.17}, "ωB97M-V": {"core_hours": 9.64, "card_hours": 0.4}, "searches, and other runs": {"core_hours": 646.04, "card_hours": 0.38}}}